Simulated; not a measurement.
{"formula": "Cs2Sn(PO4)2", "space_group": "P-3", "property": "Mössbauer parameters", "of": {"nucleus": "119Sn"}, "method": {"name": "r²SCAN", "program": "dft", "known_error": "In our tests its isomer shifts missed 27 measured ones by 0.12 mm/s on average, and its splittings were typically a quarter off, and too large for tin(II)."}, "notes": ["The parameters are for atoms at rest. Velocities are for the γ ray of 23.87 keV. The splitting has the sign of eQVzz, for the excited level's tabulated quadrupole moment Q of −132 mb (Stone, IAEA, INDC(NDS)-0833, 2021).", "The isomer shift is against CaSnO₃ or SnO₂, from the density at the nucleus by a straight line that is fitted to the measured shifts of 27 sites. How well it ranks similar crystals hasn't been tested.", "Spin–orbit coupling is left out, which can move the gradients at and beside Sn. In our tests it moved some heavy elements' by next to nothing, and Bi's in Bi₂Se₃ by over half.", "The remaining notes are on the crystal's structure and ground state.", "The gap in r²SCAN is typically 20 to 30% too narrow, by our tests."], "structure": {"cell": {"a": 5.146, "c": 9.907}, "sites": [["Cs", "2d", "1/3", "2/3", 0.3585], ["Sn", "1a", 0, 0, 0], ["P", "2d", "1/3", "2/3", 0.8302], ["O", "2d", "1/3", "2/3", 0.6768], ["O", "6g", 0.0825, 0.3569, 0.8803]], "relaxed_in": "r²SCAN", "starting_structure": "a guess, made by putting other elements into another crystal's structure, and relaxing or resizing it with learned potentials"}, "values": {"sites": {"Sn": {"isomer_shift_mm_per_s": -0.26, "quadrupole_splitting_mm_per_s": -0.14, "Vzz_1e21_V_per_m2": 1.69, "asymmetry": 0, "Vzz_axis": "along c"}}}, "ground_state": {"method": "r²SCAN", "program": "dft", "energy_above_hull_meV_per_atom": 0, "magnetic_order": "none"}, "notes_on_the_results": {"notes": ["By Löwdin's projections, Sn's valence shell holds 0.74 s and 1.38 p electrons, of which the p orbital along the axis of Vzz holds 0.46 electrons, and the two across it 0.46 each on average. These counts move charge from anions to cations, so they compare only between sites with like neighbours, and to about 0.03 electron. In our tests an imbalance of under 0.2 electron followed the gradient poorly. In a few test crystals an s electron was worth about +3.6 mm/s of shift, and a p electron −0.4."]}, "run_times": {"this_property": ["r²SCAN single point with electric field gradients (13 atoms, 196 k-points): 19 s on 4 vCPUs (Intel Xeon).", "r²SCAN single point (13 atoms, 196 k-points): 24 s on 4 vCPUs (Intel Xeon).", "Together these used 2.9 vCPU-minutes."]}}